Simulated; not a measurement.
{"material": "amorphous Hf₇₃Lu₁₆Al₁₁ oxide", "nominal_atomic_percent": {"Al": 3.84, "Hf": 25.48, "Lu": 5.58, "O": 65.1}, "how_its_cells_were_made": "The learned potential PET-MAD-S 1.6 cooled 6 melts of about 102 atoms (starting temperature 4100 to 4500 K) at 90 to 98 K/ps, with its pressure corrected to DFT's, to 45% of their starting temperature, and then to 300 K in a few ps. VASP, in r²SCAN+rVV10 without spin, then relaxed each glass's atoms and volume at 0 K. Springs kept the hot anions from pairing. So fast a quench leaves more disorder than a real glass has, and the composition may really crystallise or unmix.", "cell": "Number 5 of 6. One cell's values scatter about the glass's.", "atoms_in_the_cell": {"Al": 4, "Hf": 25, "Lu": 6, "O": 65}, "structure": {"method": "A learned potential's quench, last relaxed in r²SCAN+rVV10 by our DFT code.", "cubic_cell_side_angstrom": 10.642, "positions_angstrom": {"Al": [[7.89, 2.2, 3.44], [6.21, 7.81, 8.54], [8.36, 2.23, 10.46], [1.2, 6.72, 6.69]], "Hf": [[8.41, 9.1, 10.22], [3.31, 0.78, 3.78], [9.85, 4.78, 8.92], [8.61, 9.94, 3.24], [8.27, 2.54, 6.84], [5.34, 8.77, 4.27], [0.19, 0.98, 5.11], [10.05, 3.98, 1.65], [3.16, 0.56, 9.75], [7.07, 5.9, 6.58], [2.14, 3.87, 6.99], [0.37, 1.51, 8.27], [4.76, 5.94, 1.61], [6.66, 4.64, 3.83], [5.18, 4.06, 9.1], [3.59, 8.94, 1.33], [2.25, 3.87, 10.57], [6.28, 0.73, 8.99], [3.28, 7.06, 8.97], [0.83, 9.08, 9.1], [10.16, 4.92, 4.76], [7.75, 5.94, 0.51], [0.65, 0.85, 1.59], [5.61, 1.42, 1.6], [3.3, 9.65, 6.73]], "Lu": [[5.24, 2.09, 6.22], [8.32, 9.62, 6.66], [0.49, 6.97, 0.87], [4.03, 5.97, 5.33], [2.61, 3.71, 3.21], [1.13, 8.61, 4.12]], "O": [[2.0, 8.0, 2.16], [1.34, 7.1, 9.48], [6.45, 3.05, 2.61], [8.54, 4.08, 0.05], [7.18, 2.61, 5.08], [4.51, 8.32, 7.87], [2.79, 6.03, 7.13], [6.74, 5.96, 2.32], [9.95, 9.63, 5.08], [1.15, 3.33, 8.79], [7.21, 0.7, 2.63], [4.95, 0.08, 0.03], [8.75, 3.82, 3.25], [1.91, 0.02, 8.02], [9.29, 2.56, 8.85], [4.53, 4.99, 3.45], [4.61, 10.51, 5.37], [5.69, 5.96, 8.24], [9.19, 6.45, 9.66], [3.91, 2.12, 2.28], [7.1, 0.76, 7.02], [4.14, 7.28, 0.16], [3.37, 5.08, 9.41], [9.66, 0.92, 6.86], [3.42, 8.17, 5.11], [2.5, 0.07, 1.43], [8.3, 4.56, 7.54], [1.26, 2.84, 1.36], [9.9, 3.16, 5.67], [4.39, 0.53, 8.04], [1.96, 10.36, 5.1], [8.25, 5.61, 4.95], [6.41, 2.79, 8.05], [5.84, 4.98, 0.15], [1.39, 1.64, 3.5], [0.46, 4.89, 0.03], [9.28, 1.2, 3.87], [3.98, 3.44, 7.42], [8.17, 8.99, 1.56], [0.59, 4.72, 3.09], [2.8, 9.17, 9.96], [0.02, 9.93, 2.68], [1.38, 2.04, 6.56], [4.68, 10.23, 2.74], [5.87, 7.05, 5.17], [3.71, 2.52, 10.03], [2.1, 4.59, 5.14], [9.4, 6.04, 1.7], [4.76, 7.75, 2.6], [6.82, 9.49, 8.75], [7.51, 7.68, 7.27], [1.66, 8.33, 7.26], [0.29, 5.3, 7.22], [6.5, 2.24, 10.53], [8.13, 0.47, 10.06], [5.73, 4.58, 5.73], [10.42, 8.83, 0.15], [9.65, 9.37, 8.4], [3.72, 2.37, 4.8], [0.44, 6.84, 5.1], [7.26, 9.33, 4.62], [6.94, 7.55, 10.2], [2.95, 4.99, 1.43], [0.93, 0.7, 10.1], [9.5, 1.98, 1.19]]}}, "density": {"method": "The volume that VASP's r²SCAN+rVV10 gave after the learned potential's quench.", "known_error": "It was 4% from the measured density (root mean square) in 45 oxide glasses and dense films.", "g_per_cm3": 9.18}, "thermal_conductivity": {"method": "Calculated by the harmonic theory of Allen and Feldman, in r²SCAN+rVV10 without spin, by our plane-wave PAW DFT code. That relaxed the cell's atoms again at its volume, to 0.003 eV/Å, and found its force constants by perturbation theory, at 500 eV and Γ. They were interpolated to 4×4×4 wavevectors, with the long-ranged forces of the Born charges. A mode's diffusivity sums its couplings to the others by the heat flux, and we gave that sum's delta function a Gaussian's standard deviation of 1.2 meV, which is four spacings of the lower half of the modes. The modes have Bose–Einstein statistics, and the structure is frozen at every temperature. Anharmonicity, the long free paths of sound waves, any electrons' heat and a film's interfaces are left out.", "known_error": "It usually reads low, and it failed its check on films. For about 55 bulk oxide glasses at room temperature, it gave a median 0.8 of the measured value, and 0.65 to 1.1 for eight in ten. About a quarter of those were measured as diffusivities, which we multiplied by our own heat capacities. For 19 oxide and nitride films the median was 0.8 too, but that range was 0.5 to 1.6, and it predicted the changes between one laboratory's films no better than assuming none. In–Zn and In–Ga–Zn oxides read 0.45 to 0.75, and no oxide of Hf or Zr could be checked. Other temperatures are nearly unchecked, and the cold values can be much lower still, as Si₃N₄'s was at 100 K.", "at_300_k_w_per_m_k": 0.823, "along_x_y_and_z_at_300_k_w_per_m_k": [0.807, 0.817, 0.844], "by_temperature_w_per_m_k": {"100 K": 0.395, "150 K": 0.548, "200 K": 0.668, "250 K": 0.758, "300 K": 0.823, "400 K": 0.904, "500 K": 0.949, "600 K": 0.977}}, "dielectric_response": {"method": "Perturbation theory in r²SCAN+rVV10 by our DFT code, on a shifted 2×2×2 mesh, with the ions' part from the harmonic modes at Γ. One soft mode can dominate that part in a cell.", "known_error": "These weren't themselves checked against measurements. In 356 oxide cells both constants were a median 2% above those of a method in VASP, whose static constant erred by about 25% against measured oxides. That one was 1.6 to 1.8 times too high for five of nine films with much La or Zr, and only 0.4 to 0.6 of the four highest measured constants, those of Nb₂O₅, SrTa₂O₆, LaLuO₃ and a bismuth borate.", "electronic_dielectric_constant": 4.23, "static_dielectric_constant": 20.1, "mean_born_charges_e": {"Al": 3.01, "Hf": 4.9, "Lu": 3.8, "O": -2.42}}, "run_times": ["r²SCAN+rVV10 relaxation, perturbation theory with a field and Allen–Feldman sums in our DFT code (100 atoms): 749 s on 16 vCPUs (AMD EPYC)."]}